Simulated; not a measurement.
{"formula": "Cd2Ru(CN)6", "space_group": "P-31m", "property": "large polarons", "method": {"name": "r²SCAN, by Fröhlich's model and Feynman's solution of it, from the band masses, the Born charges and the vibrations at Γ", "program": "dft", "known_error": "In our tests on six simple semiconductors and halides, the electrons' coupling lay within 20% of the value that follows from measurements in five (listed by Devreese, arXiv:cond-mat/0004497) and was half of it in CuCl (whose measured phonon we took from memory), and holes, edges of d or f bands and compounds of Pb, Bi or Po weren't tested."}, "notes": ["Masses are in electron masses, at the polar phonons' energy from each band edge, and α is the Fröhlich coupling. The model leaves out short-range forces, which can trap a carrier whatever its α.", "Here k is in the reciprocal vectors of the cell that is given.", "The remaining notes are on the crystal's structure and ground state.", "The gap in r²SCAN is typically 20 to 30% too narrow, by our tests."], "structure": {"cell": {"a": 6.355, "c": 6.623}, "sites": [["Cd", "2c", "1/3", "2/3", 0], ["Ru", "1b", 0, 0, 0.5], ["C", "6k", 0.2494, 0, 0.3155], ["N", "6k", 0.3846, 0, 0.1949]], "relaxed_in": "r²SCAN", "starting_structure": "a calculated one from the Open Quantum Materials Database"}, "values": {"electron_frohlich_coupling": 2.51, "electron_polaron_binding_meV": 85, "electron_polaron_mass_m_e": 1.3, "hole_frohlich_coupling": 3.67, "hole_polaron_binding_meV": 126, "hole_polaron_mass_m_e": 3.8, "mean_longitudinal_polar_phonon_meV": 33}, "ground_state": {"method": "r²SCAN", "program": "dft", "energy_above_hull_meV_per_atom": 133, "magnetic_order": "none"}, "notes_on_the_results": {"notes": ["ε∞ is 3.64 and ε₀ is 6.79, and 1/ε∞ − 1/ε₀, as a mean over directions, is 0.127. The longitudinal polar modes that screen most lie between 15 and 75 meV. One mean stands for them only roughly.", "Electrons, at Γ: the conductivity mass is 0.79, and α uses ⟨√m⟩² = 0.79. Summed over the polar modes, α is 2.51, and with a mean phonon of 33 meV the length √(ħ/2mω) is 12.1 Å. The polaron is bound by 84.9 meV, and its mass is 1.3.", "Holes, at Γ: the conductivity mass is 1.5, and α uses ⟨√m⟩² = 1.7, over 2 bands. Summed over the polar modes, α is 3.67, and with a mean phonon of 33 meV the length √(ħ/2mω) is 8.3 Å. The polaron is bound by 126 meV, and its mass is 3.8. The bands' mixing, which is left out, would make the polaron heavier. By direction and band, the masses run from about 0.72 to 6.0 or more, so one mass stands for them only roughly. Another valley at a point near k = (0.37, −0.18, 0.49), 0.12 eV further from the gap, is left out."]}, "run_times": {"this_property": ["r²SCAN DFPT Γ-point phonons, permittivity and Born charges with their ground state (15 atoms, 4×4×4 k-mesh, further k-points of its own for the field's response): 39 s on 16 vCPUs (Intel Xeon).", "r²SCAN single point with band energies, 4 runs (15 atoms, 4×4×4 k-mesh): from 16 s (bands at 21 k-points) to 34 s (bands at 56 k-points) on 4 vCPUs (Intel Xeon), summing to 86 s.", "Together these used 16 vCPU-minutes."]}}